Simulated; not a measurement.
{"formula": "KBa4F10", "space_group": "I4/m", "property": "relaxed structure and formation energy", "method": {"name": "r²SCAN", "program": "dft", "known_error": "On oxides and halides in our tests, it missed measured formation enthalpies by 0.07 eV per atom and volumes by 1% on average. Its competing phases and elements may have used any of our builds. Put on one zero, their energies agreed within 0.13 meV per atom in nine of ten, but about one magnetic run in fifty ended in another state."}, "notes": ["A learned potential took the relaxation's first steps, and DFT finished it. No distortion of lower symmetry was looked for, except any that an order of spins or orbitals brings, so the crystal may be unstable against one.", "The hull is built from a list of measured and predicted phases of these elements, in the same method. Most of those were relaxed by a learned potential and then loosely by DFT, which in a few left the potential's cell as it was.", "The states at the Fermi level are averaged over about 0.1 eV.", "A label such as F1 counts that element's sites, in the structure's order.", "The formation energy is relative to bcc K, bcc Ba and F₂ molecules.", "Our list of phases has no other structure of this formula, so none was compared.", "r²SCAN can give a metal moments that are too large, or that the real one lacks, and can choose the wrong order."], "caution": "Some of these results are doubtful; see the notes after them.", "structure": {"cell": {"a": 9.798, "c": 6.194}, "sites": [["K", "2a", 0, 0, 0], ["Ba", "8h", 0.2003, 0.3991, 0], ["F", "4d", 0, 0.5, 0.25], ["F", "16i", 0.1014, 0.2059, 0.2565]], "relaxed_in": "r²SCAN", "before_relaxation": {"source": "a calculated one from the Alexandria database", "space_group": "I4/m", "cell": {"a": 9.959, "c": 6.279}, "sites": [["K", "2a", 0, 0, 0], ["Ba", "8h", 0.2006, 0.3994, 0], ["F", "4d", 0, 0.5, 0.25], ["F", "16i", 0.1022, 0.2064, 0.2571]]}}, "values": {"formation_energy_eV_per_atom": -3.7, "energy_above_hull_meV_per_atom": 57, "cohesive_energy_eV_per_atom": 4.89, "band_gap_eV": 0.0, "states_at_fermi_level_per_eV_per_atom": 1.19, "unenhanced_sommerfeld_coefficient_mJ_per_K2_per_mol_of_atoms": 2.81, "density_g_per_cm3": 4.35, "volume_Å3_per_atom": 19.82, "magnetic_order": "ferromagnetic", "kind_of_order_is_decided_in_this_method": true, "net_moment_μB_per_formula_unit": 1.0, "dimensions_of_bonding": 3, "is_polar": false, "nearest_neighbours_Å": {"Ba–F": 2.65, "K–F": 2.75}, "neighbours": {"K": "8 F at 2.75 Å [KF₈ cube]", "Ba": "8 F at 2.65 to 2.69 Å [BaF₈ cube]", "F1": "4 Ba at 2.69 Å", "F2": "3 Ba (1 at 2.65, 1 at 2.66 and 1 at 2.67 Å) and 1 K at 2.75 Å"}, "lowest_mixture_of_other_formulas": [{"formula": "BaF2", "space_group": "Fm-3m", "share_of_atoms": 0.8, "formation_energy_eV_per_atom": -4.183, "structure_is_from": "the Materials Project"}, {"formula": "KF2", "space_group": "I4/mmm", "share_of_atoms": 0.2, "formation_energy_eV_per_atom": -2.048, "structure_is_from": "our own calculations"}], "energy_above_that_mixture_meV_per_atom": 57}, "notes_on_the_results": {"notes": ["Through its 8 F, Ba shares edges with 9 Ba. That count leaves out K.", "The relaxed crystal is itself among the listed phases, one from Alexandria.", "Its Fermi level lies less than 0.1 eV below a gap of about 7.5 eV, with 1 hole between them for every 15 atoms. The crystal's carriers and moments are those of holes in its anions' p bands. A functional without exact exchange spreads such holes too far, and so can a hybrid on the same symmetric structure. A real crystal would probably trap them, on single anions or in bonds between two, and not be a magnetic metal."]}, "run_times": {"relaxation_and_ground_state": ["The learned potential PET-MAD, first guess at the structure, which DFT may not use (15 atoms): 13 s on 4 vCPUs (AMD EPYC).", "r²SCAN single point, 6 runs (15 atoms): from 5 s (96 k-points, light settings) to 29 s (96 k-points, spin-polarised, light settings) on 4 vCPUs, summing to 90 s.", "r²SCAN single point, 5 runs: from 10 s (15 atoms, 320 k-points) to 18 s (30 atoms, 48 k-points, spin-polarised, light settings) on 16 vCPUs, summing to 64 s.", "r²SCAN relaxation (15 atoms, 160 k-points, spin-polarised, 4 steps): 19 s on 16 vCPUs (Intel Xeon).", "r²SCAN single point with band energies, 2 runs (15 atoms, 320 k-points, spin-polarised): 22 s (bands at 33 k-points) and 40 s (bands at 112 k-points) on 16 vCPUs (Intel Xeon).", "Together these used 46 vCPU-minutes."]}}